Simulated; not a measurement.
{"formula": "CsSm(SeO3)2", "space_group": "C2/c", "property": "refractive index and optical absorption", "method": {"name": "r²SCAN by independent particles, moved to HSE06's gap, without excitons, local fields, phonons or spin–orbit coupling", "program": "our DFT code", "known_error": "We have no test with 4f electrons held in the core, and in our tests on 54 other crystals with direct gaps over 1.2 eV, it missed the refractive index measured below the gap by 3% on average."}, "notes": ["Local fields, which are strong in a molecule or a molecular ion, would lower the index most along its bonds, and can halve the birefringence. The 4f electrons of Sm are held in the core, so every transition from or to them is missing, and the real crystal can absorb light below these onsets.", "Coordinates of k are in the reciprocal axes of the conventional cell.", "The remaining notes are on the crystal's structure and ground state.", "Sm is calculated as trivalent, with its 4f electrons held in the core, so their moment and levels are left out. Its PAW file is pslibrary's, regenerated with an added f projector that was set by agreement with VASP.", "Sm's empty 4f level may really lie below the conduction band, and narrow the gap.", "The gap in r²SCAN is usually too narrow, unless a real 4f level lies inside it."], "structure": {"cell": {"a": 8.904, "b": 10.619, "c": 7.883, "beta": 109.5}, "sites": [["Cs", "4e", 0, 0.1613, 0.25], ["Sm", "4e", 0, 0.5551, 0.25], ["Se", "8f", 0.2096, 0.1214, 0.8052], ["O", "8f", 0.0909, 0.3921, 0.064], ["O", "8f", 0.1796, 0.2755, 0.7522], ["O", "8f", 0.2361, 0.0526, 0.6232]], "relaxed_in": "r²SCAN", "starting_structure": "a calculated one from the Alexandria database"}, "values": {"refractive_index_at_long_wavelengths": 1.82, "electronic_permittivity": 3.31, "refractive_index_at_589_nm": 1.85, "refractive_index_at_589_nm_by_polarisation": {"at 30° from c": 1.78, "at 49° from a": 1.87, "along b": 1.89}, "birefringence_at_long_wavelengths": 0.097, "birefringence_at_589_nm": 0.104, "abbe_number": 39, "onset_of_direct_absorption_at_1_per_μm_eV": 5.57, "onset_above_band_gap_eV": 0.12, "onset_of_direct_absorption_at_10_per_μm_eV": 5.63, "direct_absorption_at_589_nm_per_μm": 0, "efficiency_of_an_ideal_solar_cell_0.5_μm_thick_by_direct_absorption_percent": 0.0}, "ground_state": {"method": "r²SCAN", "program": "our DFT code", "energy_above_hull_meV_per_atom": 0, "magnetic_order_without_4f_moments": "none"}, "notes_on_the_results": {"notes": ["Every transition is moved up by 0.96 eV, which makes the least direct gap 5.55 eV, as in HSE06. The band gap in HSE06 is 5.45 eV, and without phonons nothing is absorbed between the two.", "The transition across r²SCAN's least direct gap, at the zone-boundary point k = (0, 1, 0), is weak: its Kane energy 2|p|²/m is 0.69 eV, as a mean over polarisations. That is summed over the 2 transitions within about 0.03 eV of the lowest. The first transition at that point whose mean Kane energy is 1 eV or more lies 0.95 eV higher. But absorption is strong just above that gap, so the transition across the least direct gap doesn't describe the edge.", "Some polarisation reaches 1 per μm at 5.55 eV, and at 5.80 eV all of them do, a spread of 0.25 eV. The first polarisation lies at 32° from a and the last at 19° from c, 83° apart.", "Up to 13 eV, the mean ε₂, smoothed by 0.1 eV, has peaks of 1.8 at 5.9 eV, 3.4 at 8.9 eV and 3.9 at 11.4 eV.", "The onsets share the error of HSE06's gap. In our tests on crystals other than halides to which it gave 4 to 6 eV, HSE06 missed 14 measured band gaps by 0.4 eV on average, nearly always too narrow, and 28 edges of absorption by as much, either way."]}, "run_times": {"this_property": ["Our DFT code, HSE06 single point with band energies (20 atoms, 18 k-points, bands at 5 k-points): 2.5 min on 16 vCPUs (Intel Xeon).", "Our DFT code, r²SCAN single point with independent-particle optics (20 atoms, 45 k-points, 169 bands, k·p interpolation between the k-points): 75 s on 4 vCPUs (Intel Xeon).", "Our DFT code, r²SCAN single point with independent-particle optics (20 atoms, 45 k-points, 1 k-point for the optics, 53 empty bands): 28 s on 4 vCPUs (Intel Xeon).", "Together these used 47 vCPU-minutes."]}}